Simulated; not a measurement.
{"step": "chain-C6* → CCCCC* + C*", "abbreviations": {"chain-C6": "a chain of bare carbon atoms, C6"}, "face": "δ-Ni₂Si(100)", "about": "Part of a survey of atoms and small clusters of C, B, Si and P, some with N or O, which a precursor or co-reactant might leave in the thermal atomic layer deposition of Ni2Si on itself. The slab was cut from the crystal at rev-vdW-DF2's lattice (a = 5.016, b = 3.715, c = 7.040 Å), and is 6.9 Å thick, with its lowest 44% of atoms held and Ni outermost. In rev-vdW-DF2 it had the lowest surface energy, by only 1 to 3%, of 57 endings of 9 low-index faces that aren't polar, each in its smallest cell, at chemical potentials midway between those of the film's equilibria with its two neighbouring solids. In rev-vdW-DF2's tests of this slab with Cl, CO and an adatom, a finer k-mesh than the energies' moved an energy of adsorption by up to 0.007 eV (0.5%), a wider cell (where the site was the same) by 0.009 eV (0.7%), and more held layers by 0.07 eV (5.0%), where the percentages are of those energies' mean size. The film is taken to be this form of the crystal, though it may grow in another, or be amorphous.", "method": "Plane-wave PAW DFT in our DFT code. rev-vdW-DF2 made the structures and vibrations, from starts that learned potentials proposed, and r²SCAN+rVV10, optB88-vdW and RPBE are single points on those structures. optB88-vdW is close kin to rev-vdW-DF2, so their agreement shows little, and RPBE has no dispersion, so it binds large fragments too weakly. A star marks what is adsorbed. Each fragment is alone in its cell on a clean face, where a film that grows is crowded and rough. Energies are electronic, with no zero-point energy unless they say so. The slab is Ni48Si24, with its lowest 32 atoms held, in a cell of 1.05 nm² by 22.5 Å, with a dipole correction. Its k-mesh is 2×2 shifted for structures and 3×3 for energies, which are extrapolated from a Gaussian smearing of 0.2 eV. Each energy had a search for lower electronic states. rev-vdW-DF2's also tested for a magnet, and the other methods have spin only where it found one. Wavenumbers are with the slab held still, so by the reduced mass the stretch of a bond to one of its atoms is too low, by up to about half where that atom is much the lighter. Reactants and products are each at their lowest found, and apart, from runs that aren't among those timed here. Atoms count as bonded within 1.22 times the sum of their covalent radii plus 0.1 Å, and hollows of different stacking aren't told apart.", "search": "The learned potential PET-MAD began 18 scans and 40 guesses with the bonds half made, and refined the lowest, which it also tried at 24 other places. Another learned potential climbed from 32 copies of the lowest tops. DFT tried 3 of the lowest paths, and a lower one may exist. Moves between sites and conformers are taken to be faster than the step. One calculator jumped between all these structures, which is the likely cause of any warning on its trajectory's energy.", "known_errors": ["Against 15 barriers of small molecules on Ru, Rh, Ir and NiAl, derived from measurements (three are those of functionals that match molecular beams, one of them RPBE), the mean absolute error was 0.41 eV (46% of the mean size) in rev-vdW-DF2, 0.50 (55%) in r²SCAN+rVV10, 0.35 (39%) in optB88-vdW and 0.16 (18%) in RPBE. On average rev-vdW-DF2 put the 7 from the gas 0.56 eV (77%) too low, the 5 splittings on the surface 0.29 eV (31%) too low and the 3 recombinations 0.28 eV (22%) too high. In rev-vdW-DF2, 29 differences between them of over 0.2 eV (0.87 on average) were 58% off, and 86% had the right sign. So rev-vdW-DF2 missed our pass mark (0.2 eV and 25%, with differences under 50% off and 85% right in sign). RPBE met it. Trends between faces are barely tested. No measured case had a halogen, a precursor or a large ligand, or was on Mo or a silicide.", "No measured case had B, Si, P, a bare cluster or a C–C scission, and the error in an energy of formation grows with each atom.", "A random 162 steps were searched again on PET-MAD alone, about three times as hard and from another seed. In rev-vdW-DF2 its top was over 0.1 eV lower (about 14% of a typical barrier) in 24, and that much higher in 11. Only 10 of the lower ones were converged saddles that lead to the products, and those were at most 0.5 eV lower.", "As a test of the program alone, VASP made r²SCAN+rVV10 single points on the same structures for 1099 steps of smaller fragments without spin. Its barriers differed from our DFT code's by a mean 0.004 eV (0.6% of their mean size), and by at most 0.03."], "outcome": "The top is a saddle that was converged on DFT's forces, with a negative curvature along its mode. DFT relaxations from its two sides gave the structures before and after it. Those could stop at 0.05 eV/Å, so either may be a shelf and no true minimum.", "top_above_the_reactants_eV": {"rev-vdW-DF2": 1.61, "r²SCAN+rVV10": 1.56, "optB88-vdW": 1.69, "RPBE": 1.76, "range": "0.20 eV, 12% of their mean size (0.13 eV without RPBE)"}, "reaction_energy_eV": {"rev-vdW-DF2": 0.96, "r²SCAN+rVV10": 0.78, "optB88-vdW": 1.01, "RPBE": 1.09, "range": "0.31 eV, 32% of their mean size (0.23 eV without RPBE)", "signs": "agree"}, "rates": {"about": "By transition-state theory, at kT/h over the highest in free energy of the top and the two sides, with no tunnelling, diffusion or count of equivalent paths. Where two fragments meet, a constant is per site, and is to be multiplied by both coverages. The adsorbate's atoms vibrate harmonically on a rigid slab, with imaginary modes and those under 50 cm⁻¹ raised to that, which understates the entropy of what is loosely bound.", "°C": [200, 300, 400], "forward": {"rev-vdW-DF2_zero_point_change_to_the_top_eV": -0.05, "rev-vdW-DF2_prefactor_over_the_top_at_300_°C_per_s": "3.5e+12", "log10_rate_constant_per_s": {"rev-vdW-DF2": [-4.1, -1.2, 0.9], "r²SCAN+rVV10": [-3.6, -0.8, 1.2], "optB88-vdW": [-5.0, -1.9, 0.3], "RPBE": [-5.7, -2.5, -0.2], "range": [2.1, 1.7, 1.4], "range_without_RPBE": [1.4, 1.1, 0.9]}}, "backward": {"rev-vdW-DF2_zero_point_change_to_the_top_eV": -0.02, "rev-vdW-DF2_prefactor_over_the_top_at_300_°C_per_s": "9.1e+12", "log10_rate_constant_per_s": {"rev-vdW-DF2": [6.3, 7.5, 8.3], "r²SCAN+rVV10": [4.8, 6.3, 7.3], "optB88-vdW": [5.9, 7.2, 8.1], "RPBE": [6.1, 7.3, 8.2], "range": [1.5, 1.2, 1.0], "range_without_RPBE": [1.5, 1.2, 1.0]}}}, "in_rev-vdW-DF2": {"apart": {"chain-C6*": "C to 3 Ni and 1 Si; C to 1 Ni (×2); C to 2 Ni", "C*": "C to 3 Ni and 1 Si", "CCCCC*": "C to 2 Ni and 1 Si (×2); C to 1 Ni (×2)"}, "along_the_path": {"before": {"eV_against_the_top_on_the_structures_mesh": -1.36, "parting_C5–C6_Å": 1.36, "bonded": "C to 2 Ni; C to 1 Ni (×2); C to 3 Ni and 1 Si"}, "top": {"eV_against_the_top_on_the_structures_mesh": 0.0, "parting_C5–C6_Å": 2.12, "bonded": "C to 2 Ni and 1 Si; C to 1 Ni; C to 1 Ni and 1 Si; C to 3 Ni and 1 Si"}, "after": {"eV_against_the_top_on_the_structures_mesh": -0.06, "parting_C5–C6_Å": 2.51, "bonded": "C to 2 Ni and 1 Si; C to 1 Ni; C to 1 Ni and 1 Si; C to 3 Ni and 1 Si"}}, "at_the_top": {"bonds_to_the_slab_Å": {"C1–Ni(s)": [1.85, 2.05], "C1–Si(s)": [2.15], "C2–Ni(s)": [2.19], "C5–Ni(s)": [1.89], "C5–Si(s)": [1.93], "C6–Ni(s)": [1.81, 1.85, 2.06], "C6–Si(s)": [1.98]}, "own_bonds_Å": {"C1–C2": 1.31, "C2–C3": 1.31, "C3–C4": 1.27, "C4–C5": 1.32}, "bader_charge_e": -2.45, "bader_charges_e": {"C1": -0.51, "C2": -0.24, "C3": 0.01, "C4": -0.12, "C5": -0.65, "C6": -0.95}, "work_function_eV": {"clean": 4.95, "with_it": 5.3}, "d_band_centre_of_the_bonded_atoms_when_clean_eV": -1.51, "largest_move_of_a_slab_atom_Å": 0.5, "wavenumbers_cm-1": "179i 139 169 232 250 271 324 370 390 415 442 452 469 679 929 1354 1783 1845", "structure_Å": "C1 0.00 0.00 1.19; C2 0.55 1.09 1.65; C3 0.88 2.32 1.99; C4 1.02 3.55 1.69; C5 1.12 4.68 1.01; C6 3.15 4.88 0.44; Si(s) -0.84 0.69 -0.67; Ni(s) 1.46 0.37 -0.20; Ni(s) -0.30 -1.51 0.15; Si(s) 0.15 4.54 -0.66; Ni(s) 1.87 6.18 0.14; Ni(s) 2.40 4.12 -1.32; Si(s) 4.10 5.91 -0.95; Ni(s) 4.39 3.62 0.03"}}, "run_times": ["a search for a fragment's poses with the learned potential PET-MAD (78 atoms): 613 s on 16 vCPUs (AMD EPYC).", "a search for a step's saddles with the learned potential PET-MAD (78 atoms): 1,920 s on 16 vCPUs (Intel Xeon).", "rev-vdW-DF2 search for a saddle and its ends in our DFT code, with the learned potential PET-MAD choosing the steps, 2 runs (78 atoms): 281 to 832 s each on 16 vCPUs (AMD EPYC, Intel Xeon).", "rev-vdW-DF2 relaxation of a slab in our DFT code (72 atoms): 23 s on 16 vCPUs (AMD EPYC).", "rev-vdW-DF2 single point on a slab in our DFT code, with a search for lower electronic states, 3 runs (72 to 78 atoms): 21 to 210 s each on 16 vCPUs (AMD EPYC).", "r²SCAN+rVV10 single point on a slab in our DFT code, with a search for lower electronic states, 2 runs (72 to 78 atoms): 89 to 166 s each on 16 vCPUs (AMD EPYC).", "optB88-vdW single point on a slab in our DFT code, with a search for lower electronic states, 2 runs (72 to 78 atoms): 32 to 52 s each on 16 vCPUs (AMD EPYC).", "RPBE single point on a slab in our DFT code, with a search for lower electronic states, 2 runs (72 to 78 atoms): 26 to 30 s each on 16 vCPUs (AMD EPYC).", "searches for saddles and their ends with a learned potential, and not DFT (78 atoms): 16 s on one shared H100.", "rev-vdW-DF2 force constants of an adsorbate by finite differences in our DFT code (78 atoms): 429 s on 16 vCPUs (AMD EPYC)."]}